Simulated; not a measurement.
{"what": "The passage of one Nb atom through monolayer 1H-NbS₂ with no defect.", "series": ["Metals through monolayer 1H-NbS₂ with no defect (the metal changes)", "Nb through openings in monolayer 1H-NbS₂ (the opening changes)", "Nb through sheets with no defect (the sheet changes)"], "method": "Plane-wave PAW DFT in our DFT code, with a smooth cutoff about 330 eV, Gaussian smearing of 0.1 eV, a dipole correction and a search for lower electronic states at each minimum and top. Structures, and every value that names no other method, are from rev-vdW-DF2 on a shifted 2×2 k-mesh, at its own lattice constant. The values of r²SCAN+rVV10, RPBE are single points at those structures, and not their own minima or saddles. RPBE has no dispersion. In our tests r²SCAN+rVV10 made cells of this sheet magnetic with no guest, which is probably false and makes that method's values noisy. Each value under energies includes the change that rev-vdW-DF2 gave on a shifted 4×4 k-mesh. The periodic cell is neutral, with one guest, and the sheet free-standing, with no substrate, metal film or field. Energies are static, with no zero-point or thermal terms, and with collinear spin and no spin–orbit coupling.", "search": "The learned potential PET-MAD-S 1.6 proposed the structures: it dropped the atom on up to ten spots of each face (or of one, where they're alike) and put it at 16 random places in the sheet, all within 2.5 Å of the cell's middle, and relaxed 11 ways through, of which 2 had their minima relaxed in DFT. The minima and tops given here were then relaxed in rev-vdW-DF2, with every atom free and the cell fixed, the tops by a climbing elastic band. The atom was also dropped on any of the usual sites that those lacked in rev-vdW-DF2 itself. The path is the lowest over all those hops, which may be joined through copies by symmetry. Hops that looked far lower than the highest weren't climbed. No path was tried on which the atom stays behind in place of one of the sheet's, so a lower route may exist.", "lab_check": "The barriers are unchecked, as we found no measured one for a metal's passage through a known opening. Against related measurements, mostly on supported sheets or bulk crystals, r²SCAN+rVV10 missed two of our marks. Taking a top under the free atom's energy plus 0.3 eV as passable, it gave 4 of 5 reported outcomes (3 of them inferred with DFT's help), but not the only one that was blocked, Au at bilayer silica. For K on graphene it gave a binding 46% (0.46 eV) stronger, and a height just over 7% lower, than those on graphite, against marks of 25% and 7%. It met our marks on 6 bond lengths in graphene's holes (1.2% off on average; 4 are EXAFS fits of N-doped carbon powders) and on adatoms' sites and magnetism (5 of 6 right, but not Co's site).", "known_errors": "The search can miss a lower path or minimum. A second one, with other random starts and twice the effort, moved 5 of 58 random cases' barriers by over 0.1 eV: one down by 0.4 eV (53%), and four up by 8 to 14%. Another learned potential led DFT to a barrier over 0.1 eV lower in 2 of 27 (by 4 to 5%), and to such a deeper minimum in 1 of 28 (by 7% of its binding). Cells about twice as large moved 10 barriers by 0.05 eV on average (1.5% of their mean, but 45% of the smallest), and their binding energies by up to 7%, though the cases that depend most on the k-mesh weren't among them. In 4 cases VASP, on the same structures, differed by up to 0.02 eV in the barrier (at most 8%) and up to 0.13 eV in the binding energy (29% of that one).", "definitions": "A minimum counts if the guest has pulled none of the sheet's atoms from its place, or else only where no other was found. A landing is the lowest such one that an atom dropped from that side relaxed into, which can lie within the sheet, or at which the proposed paths stopped at over 2.1 Å from the middle on that side, if the way from there has the same top. A barrier is the path's top over that landing, so it leaves out the energy to get away again afterwards. The binding energy is the free atom's and the empty sheet's, less that of the deepest minimum that counts, which needn't lie on the path. A height is over the sheet's middle plane, as that lies about the atom. The solid metal is bcc Nb.", "empty_sheet": {"cell": "Nb16S32", "unstrained_lattice_constant_A": 3.332, "faces_are_alike": true, "widest_straight_channel_radius_to_the_nuclei_A": 1.91, "cell_moment_muB": {"rev-vdW-DF2": 0.0, "r²SCAN+rVV10": 0.0, "RPBE": 0.03}, "work_function_of_the_upper_face_eV": 6.26}, "free_atom_moment_muB": {"rev-vdW-DF2": 5.0, "r²SCAN+rVV10": 5.0, "RPBE": 5.0}, "energies": {"barrier_from_above_eV": {"rev-vdW-DF2": 2.62, "r²SCAN+rVV10": 2.89, "RPBE": 2.65}, "binding_energy_eV": {"rev-vdW-DF2": 7.43, "r²SCAN+rVV10": 6.37, "RPBE": 6.36}, "top_over_the_free_atom_eV": {"rev-vdW-DF2": -4.8, "r²SCAN+rVV10": -3.48, "RPBE": -3.71}, "deepest_minimum_over_the_solid_metal_eV": {"rev-vdW-DF2": -0.08}, "top_over_the_solid_metal_eV": {"rev-vdW-DF2": 2.54}}, "agreement": {"barrier_from_above": "The 3 functionals span 0.27 eV (10% of rev-vdW-DF2's value), and agree on the sign.", "binding_energy": "The 3 functionals span 1.07 eV (14% of rev-vdW-DF2's value), and agree on the sign.", "top_over_the_free_atom": "The 3 functionals span 1.32 eV (27% of rev-vdW-DF2's value), and agree on the sign."}, "rates": {"about": "log₁₀ of the passages a second of an atom at the upper landing, by Arrhenius's law with an assumed, and not calculated, attempt frequency of 10¹³ per second. It leaves out getting away on the far side, and the atom's leaving by easier ways.", "at_100_C": {"rev-vdW-DF2": -22.4, "r²SCAN+rVV10": -26.0, "RPBE": -22.8, "spread_in_decades": 3.6}, "at_400_C": {"rev-vdW-DF2": -6.6, "r²SCAN+rVV10": -8.6, "RPBE": -6.8, "spread_in_decades": 2.0}}, "landing_from_above": {"height_A": 2.28, "nearest_neighbours_A": {"S": [2.28, 2.28, 2.28], "Nb": [2.99, 2.99, 3.0]}, "guest_hirshfeld_moment_muB": 0.0, "guest_bader_charge_e": 1.23, "largest_move_of_a_sheet_atom_A": 0.28, "cell_moment_muB": {"rev-vdW-DF2": 0.0, "r²SCAN+rVV10": 1.69, "RPBE": 1.52}, "work_function_of_the_upper_face_eV": 5.38}, "top_of_the_path": {"height_A": 0.46, "nearest_neighbours_A": {"S": [2.33, 2.38, 2.51, 2.58, 2.61], "Nb": [2.68, 2.94, 3.1, 3.15]}, "guest_hirshfeld_moment_muB": 0.0, "guest_bader_charge_e": 1.39, "sheet_bonds_opened": ["Nb–S from 2.49 to 4.67 Å", "Nb–S from 2.49 to 4.26 Å", "Nb–S from 2.48 to 4.79 Å"], "sheet_bonds_made": ["Nb–S from 4.14 to 2.38 Å", "Nb–S from 5.32 to 2.80 Å"], "largest_move_of_a_sheet_atom_A": 2.04, "cell_moment_muB": {"rev-vdW-DF2": 0.0, "r²SCAN+rVV10": 0.91, "RPBE": 0.0}, "work_function_of_the_upper_face_eV": 5.89, "energy_of_bending_the_sheet_alone_eV": 5.76}, "path": {"about": "From above to below, in rev-vdW-DF2, without the finer mesh. Energies count from the landing from above, and the images' include the smearing's entropy.", "steps": [{"minimum_eV": 0.0, "height_A": 2.28, "nearest_neighbours_A": {"S": [2.28, 2.28, 2.28], "Nb": [2.99, 2.99, 3.0]}}, {"hop": "not climbed, as it looked far lower than the highest"}, {"minimum_eV": 0.64, "height_A": 1.35, "nearest_neighbours_A": {"S": [2.27, 2.43, 2.51, 2.53], "Nb": [2.79, 2.86, 3.15, 3.42]}}, {"hop": "climbed", "top_eV": 2.65, "images_height_A": [1.35, 1.35, 1.41, 1.43, 1.26, 0.85, 0.46, -0.05, -0.58], "images_eV": [0.64, 0.64, 0.97, 1.92, 2.09, 2.39, 2.64, 0.99, 0.64], "images_cell_moment_muB": [0, 0, 0, 0, 0, 0, 0, 0, 0]}, {"minimum_eV": 0.64, "height_A": -0.58, "nearest_neighbours_A": {"S": [2.36, 2.39, 2.4, 2.5, 2.52], "Nb": [2.86, 3.04, 3.11, 3.41, 3.42]}}, {"hop": "not climbed, as it looked far lower than the highest"}, {"minimum_eV": 0.64, "height_A": -1.35, "nearest_neighbours_A": {"S": [2.27, 2.43, 2.51, 2.53], "Nb": [2.79, 2.86, 3.15, 3.42]}}, {"hop": "not climbed, as it looked far lower than the highest"}, {"minimum_eV": 0.0, "height_A": -2.28, "nearest_neighbours_A": {"S": [2.28, 2.28, 2.28], "Nb": [2.99, 2.99, 3.0]}}]}, "structures": {"about": "Cartesian positions in Å, from rev-vdW-DF2, of the guest and of 24 of the sheet's atoms about its way.", "cell": [[13.329, 0.0, 0.0], [-6.664, 11.543, 0.0], [0.0, 0.0, 17.0]], "empty": ["Nb 0.02 1.92 0.00", "S 1.66 0.96 1.58", "S 1.66 0.96 -1.58", "Nb -1.67 4.81 0.00", "S -0.01 3.85 1.56", "S -0.01 3.85 -1.56", "Nb 1.66 -0.95 0.00", "S 3.32 -1.92 1.56", "S 3.32 -1.92 -1.56", "Nb 3.31 1.93 0.00", "Nb 1.68 4.79 0.00", "S -5.00 0.96 1.58", "S -5.00 0.96 -1.58", "S -3.34 -1.92 1.56", "S -3.34 -1.92 -1.56", "Nb -3.35 1.93 0.00", "S -1.67 0.96 1.55", "S -1.67 0.96 -1.55", "S -3.33 3.85 1.58", "S -3.33 3.85 -1.58", "Nb -0.02 -3.84 0.00", "Nb -1.66 -0.98 0.00", "S 0.00 -1.92 1.57", "S 0.00 -1.92 -1.57"], "landing_from_above": ["Nb 0.00 0.01 2.36", "Nb 0.00 1.96 0.10", "S 1.88 1.08 1.67", "S 1.63 0.94 -1.48", "Nb -1.66 4.78 0.00", "S 0.00 3.88 1.63", "S 0.00 3.82 -1.53", "Nb 1.70 -0.98 0.10", "S 3.37 -1.94 1.63", "S 3.31 -1.91 -1.54", "Nb 3.40 1.96 -0.05", "Nb 1.66 4.78 0.00", "S -5.05 0.99 1.51", "S -4.99 0.93 -1.61", "S -3.36 -1.94 1.63", "S -3.31 -1.91 -1.53", "Nb -3.40 1.96 -0.05", "S -1.89 1.09 1.67", "S -1.63 0.94 -1.48", "S -3.38 3.88 1.51", "S -3.31 3.86 -1.61", "Nb 0.00 -3.92 -0.05", "Nb -1.70 -0.98 0.10", "S 0.01 -2.17 1.67", "S 0.00 -1.88 -1.47"], "top_of_the_path": ["Nb -0.46 1.30 0.85", "Nb 1.13 3.45 0.76", "S 1.87 1.17 1.79", "S 1.26 1.39 -1.08", "Nb -1.72 4.72 0.29", "S -0.64 3.49 2.27", "S 0.08 4.10 -1.32", "Nb 1.63 -0.89 0.17", "S 3.31 -1.90 1.65", "S 3.22 -1.85 -1.48", "Nb 3.50 1.78 -0.25", "Nb 2.25 5.08 -1.20", "S -5.25 0.82 1.63", "S -4.91 0.87 -1.53", "S -3.56 -2.26 1.61", "S -3.33 -1.90 -1.58", "Nb -3.49 1.86 0.26", "S -2.28 0.55 2.10", "S -1.72 0.90 -1.13", "S -3.56 3.82 1.73", "S -3.23 3.73 -1.38", "Nb -0.05 -3.84 -0.01", "Nb -1.85 -1.20 0.21", "S 0.01 -1.96 1.69", "S -0.01 -1.78 -1.41"]}, "run_times": ["relaxation with rev-vdW-DF2 in our DFT code (3 atoms): 11 s on 8 vCPUs (AMD EPYC).", "starting structures, relaxed by the learned potential PET-MAD-S 1.6 (48 atoms): 43 s on 4 vCPUs (AMD EPYC).", "rev-vdW-DF2 relaxations in our DFT code, with searches for lower electronic states, 12 runs (48 to 49 atoms): 61 to 400 s each on 16 vCPUs (AMD EPYC, Intel Xeon).", "a search for resting places and paths, by the learned potential PET-MAD-S 1.6 (49 atoms): 899 s on 8 vCPUs (AMD EPYC).", "rev-vdW-DF2 climbing elastic band in our DFT code, with a search for lower electronic states at its top, 4 runs (49 atoms): 282 to 491 s each on 16 vCPUs (AMD EPYC).", "single points in our DFT code, with searches for lower electronic states, by rev-vdW-DF2, r²SCAN+rVV10, RPBE, 4 runs (1 to 49 atoms): 132 to 5,389 s each on 16 vCPUs (AMD EPYC, Intel Xeon).", "single points in our DFT code, with searches for lower electronic states, by rev-vdW-DF2 (48 atoms): 165 s on 16 vCPUs (Intel Xeon).", "rev-vdW-DF2 relaxation of the solid metal in our DFT code (1 atoms): 31 s on 8 vCPUs (Intel Xeon)."]}